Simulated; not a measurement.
{"formula": "K6NiCl8", "space_group": "Fm-3m", "property": "refractive index and optical absorption", "method": {"name": "r²SCAN+U+rVV10 by independent particles, moved to HSE06's gap, without excitons, local fields, phonons or spin–orbit coupling", "program": "dft", "known_error": "We have no test on magnets, and in our tests on 54 other crystals with direct gaps over 1.2 eV, it missed the refractive index measured below the gap by 3% on average."}, "notes": ["In a magnet one shift for all transitions is crude, and those within an ion's own shell, which colour many such crystals, are missing.", "The onsets share the error of HSE06's gap. In our tests on 44 magnetic insulators of 3d metals, HSE06 missed the measured gap, mostly an edge of absorption, by 0.7 eV on average, and was usually too wide.", "The remaining notes are on the crystal's structure and ground state.", "In our tests on five chlorides and bromides, the gap in r²SCAN with a U was up to 1.5 eV too narrow.", "r²SCAN+U+rVV10 can choose the wrong magnetic order, or give one to a crystal that really has none."], "caution": "The crystal's structure or ground state is in some doubt; see the notes after the results.", "structure": {"cell": {"a": 12.231}, "sites": [["K", "24d", 0, 0.25, 0.25], ["Ni", "4a", 0, 0, 0], ["Cl", "8c", 0.25, 0.25, 0.25], ["Cl", "24e", 0.2024, 0, 0]], "relaxed_in": "r²SCAN+U+rVV10 (U = 2.4 eV on Ni)", "starting_structure": "a calculated one, made by putting other elements into a structure from the Materials Project or the Crystallography Open Database and relaxing it with the learned potential PET-OMat"}, "values": {"refractive_index_at_long_wavelengths": 1.55, "electronic_permittivity": 2.41, "refractive_index_at_589_nm": 1.57, "abbe_number": 46, "onset_of_direct_absorption_at_1_per_μm_eV": 5.2, "onset_above_band_gap_eV": 0.51, "onset_of_direct_absorption_at_10_per_μm_eV": 5.28, "direct_absorption_at_589_nm_per_μm": 0, "efficiency_of_an_ideal_solar_cell_0.5_μm_thick_by_direct_absorption_percent": 0.0}, "ground_state": {"method": "r²SCAN+U+rVV10", "program": "dft", "energy_above_hull_meV_per_atom": 32, "magnetic_order": "ferromagnetic", "kind_of_order_is_decided_in_this_method": false}, "notes_on_the_results": {"notes": ["Every transition is moved up by 1.10 eV, which makes the least direct gap 5.05 eV, as in HSE06. The band gap in HSE06 is 4.69 eV, and without a phonon or the flip of a spin nothing is absorbed between the two.", "The transition across r²SCAN+U+rVV10's least direct gap, at X, is forbidden or nearly so: its Kane energy 2|p|²/m is under 0.01 eV. The first transition at that point whose mean Kane energy is 1 eV or more lies 1.62 eV higher.", "Up to 12 eV, the mean ε₂, smoothed by 0.1 eV, has peaks of 0.80 at 5.4 eV, 1.6 at 6.8 eV, 3.7 at 10.2 eV and 2.6 at 11.0 eV.", "The remaining notes are on the crystal's structure and ground state.", "The magnetic order is undecided, since the lowest states are too close to rank with confidence. The spins lie 8.6 Å or more apart and hardly couple, so they would be paramagnetic at all but the lowest temperatures."]}, "run_times": {"this_property": ["HSE06 single point with band energies (15 atoms, 16 k-points, bands at 2 k-points, spin-polarised): 34 s on 16 vCPUs (Intel Xeon).", "r²SCAN+U+rVV10 single point with independent-particle optics (15 atoms, 108 k-points, 150 bands, k·p interpolation between the k-points, spin-polarised): 55 s on 16 vCPUs (Intel Xeon).", "r²SCAN+U+rVV10 single point with independent-particle optics (15 atoms, 108 k-points, 1 k-point for the optics, 44 empty bands, spin-polarised): 37 s on 16 vCPUs (Intel Xeon).", "Together these used 34 vCPU-minutes."]}}